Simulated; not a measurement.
{"formula": "PtTeI2", "space_group": "P2_1/m", "property": "band gap", "method": {"name": "HSE06, without phonons or spin–orbit coupling, but for the values that name the coupling", "program": "dft", "known_error": "In our tests on nine compounds of Pd, Pt or Ir without moments, none an oxide, fluoride or chloride, HSE06 missed the measured gap by 0.3 eV on average, either way."}, "notes": ["HSE06's band edges were sought on its k-mesh, at points where the ground state's bands lie at or near their edges, and where its own levels pointed to a narrower gap. So a place that symmetry doesn't fix is usually taken from those bands, and is only rough.", "The change that spin–orbit coupling makes to the gap is from HSE06 made self-consistent with it.", "Coordinates of k are in the reciprocal axes of the conventional cell."], "caution": "Some of these results are doubtful; see the notes after them.", "structure": {"cell": {"a": 6.943, "b": 4.035, "c": 9.452, "beta": 112.93}, "sites": [["Pt", "2e", 0.2353, 0.25, 0.4861], ["Te", "2e", 0.8304, 0.25, 0.3458], ["I", "2e", 0.208, 0.25, 0.9229], ["I", "2e", 0.6527, 0.25, 0.6813]], "relaxed_in": "r²SCAN+rVV10", "starting_structure": "a calculated one from the Alexandria database"}, "values": {"band_gap_eV": 0.14, "gap_type": "indirect", "valence_top_at": "Γ", "conduction_bottom_at": "near k = (0, 0.43, 0)", "least_direct_gap_eV": 0.93, "least_direct_gap_at": "near k = (0.47, 0.15, −0.54)", "band_gap_with_spin_orbit_eV": 0.0}, "ground_state": {"method": "r²SCAN+rVV10", "program": "dft", "energy_above_hull_meV_per_atom": 21, "band_gap_eV": 0.0, "band_gap_with_spin_orbit_eV": 0.0, "magnetic_order": "none"}, "notes_on_the_results": {"notes": ["With the coupling, any gap is under 0.05 eV.", "The remaining notes are on the crystal's structure and ground state.", "The ground state's bands, in r²SCAN+rVV10, touch or overlap only slightly, and that functional can close a real gap.", "Spin–orbit coupling takes the ground state's density of states at the Fermi level from 0.02 to 0.05 per eV per atom."]}, "run_times": {"this_property": ["HSE06 single point with band energies, 9 runs (8 atoms): from 12 s (30 k-points, bands at 20 k-points) to 66 s (70 k-points, bands at 21 k-points) on 16 vCPUs, summing to 5.7 min.", "HSE06 single point, 3 runs (8 atoms): from 8 s (30 k-points) to 37 s (70 k-points) on 16 vCPUs, summing to 54 s.", "HSE06+SOC single point with band energies (8 atoms, 45 k-points, bands at 2 k-points): 2.6 min on 32 vCPUs (Intel Xeon).", "Together these used 3.2 vCPU-hours."]}}